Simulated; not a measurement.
{"material": "A free film of tetragonal (P4₂/nmc) ZrO2 with (101) faces, 6 layers of cations thick, at its crystal's own lattice, bare, doped with 1 × (1 Al for Zr and 1 F for O) in the cell", "series": ["A free film of tetragonal (P4₂/nmc) ZrO2 with (101) faces, 6 layers of cations thick, at its crystal's own lattice, bare, doped with 1 × (a dopant's neutral group) in the cell. What changes is the dopant.", "A free film of a compound in the phase tetragonal (P4₂/nmc) with (101) faces, 6 layers of cations thick, at its crystal's own lattice, bare, doped with 1 × (1 Al for the host's cation and 1 F for O) in the cell. What changes is the compound.", "A free film of ZrO2, 6 layers of cations thick, with 4 in each, at its crystal's own lattice, doped with 1 × (1 Al for Zr and 1 F for O) in the cell. What changes is the phase and its face."], "method": "Plane-wave PAW DFT in VASP 6.6.1, with static nuclei and a 600 eV cutoff, on a neutral periodic film of Zr23AlO47F with 14 Å of vacuum and a dipole correction. It was cut from the crystal's r²SCAN+rVV10 structure (indexed on a cell of 3.595, 3.595 and 5.204 Å at 90.0°, 90.0° and 90.0°), with a face of 7.189 × 7.275 Å at 60.4°. Energies are on a 1×2 k-mesh that is shifted off Γ. Levels are on a 2×2 one with Γ, which can miss a band's edge, and so are HSE06's energies, as differences from r²SCAN+rVV10's. One-shot HSE06 is HSE06's energy and levels on r²SCAN+rVV10's orbitals, without self-consistency. There is no vibrational energy, substrate or electrode. The cell has 24 cation sites, 4 in each layer, so the dopants aren't dilute. At each depth the learned potential PET-MAD, with an electrostatic term of ours, searched their sites and surroundings, from the undoped film's r²SCAN+rVV10 structure. The dopants stay in the named layers of cations, or for an anion beside them, and anything that only balances their charge may lie about a layer further. The middle is only 2 layers under a face's, so it isn't the bulk. It is both central layers, which dopants may share, so the sign of the vacuum's step there can depend on which the search took. r²SCAN+rVV10 relaxed the lowest few, with every atom free and steps from PET-MAD, and the other functionals' values are single points on the lowest that keeps the phase, or failing that the lowest. For the solution energy the undoped film takes up 1 cation of corundum and 1 HF and gives off 1 cation of monoclinic ZrO2 and 0.5 H2O, with molecules as free ones at 0 K. By our own mark, a doped film keeps its phase if the bonds of the half of its cations that lie furthest from the dopants are, as vectors, within 0.16 Å of the undoped film's on average.", "known_errors": ["r²SCAN+rVV10's segregation energies, against 4 estimated from annealed surfaces (Y in ZrO2 and Al2O3, Ca in MgO and Mg in Al2O3): 143% off on average (our mark is 50%), and 3 are too large in size; 4 of 4 have the right sign. This missed our marks. Their trends across dopants, and the solution energies, are unchecked.", "The crystals' ionisation energies in HSE06, one-shot or self-consistent, against 9 from photoemission on oxides and GaN: 7% off on average (our mark is 10%), and 3 are too large in size; the changes between them are 71% off (mark 50%), and 24 of 27 go the right way. This missed our marks.", "A search with twice the effort, from another seed, found a lower form, by over 0.05 eV a cell, in 3 of 35 of the dopants' depths that keep their phase. The largest gain was 1.05 eV a cell, or 70% of their mean solution energy.", "In PBEsol, Quantum ESPRESSO's energies for each area differ from VASP's by 1.1% on average, in 82 of our bare films.", "On average over the 319 of our bare ZrO2 films that had both, one-shot HSE06 differs from self-consistent HSE06 by 0.2% in the energy for each area, +0.05 eV (+0.6%) in the ionisation energy and +0.12 eV (+2.4%) in the gap.", "A dopant's own empty level may be further off. One-shot gaps are wider than self-consistent ones by 10% in TiO2, 32% in CeO2, and within 5% of them in our other compounds that had both.", "A doped film often has several nearly tied forms, and which is lowest can change the vacuum's step by 1 eV, or as much as its whole size."], "thickness_at_the_crystal's_density_nm": 1.77, "segregation_energy_eV_per_Al": {"about": "The film's energy with the dopants there, over that with them in its middle.", "in the top layer": {"r²SCAN+rVV10": -1.018, "r²SCAN": -0.996, "PBEsol": -0.963, "LDA": -0.962, "one-shot HSE06": -1.067, "methods_agree_on_the_sign": "yes"}, "in the second layer": {"r²SCAN+rVV10": -0.258, "r²SCAN": -0.273, "PBEsol": -0.233, "LDA": -0.168, "one-shot HSE06": -0.299, "methods_agree_on_the_sign": "yes"}}, "about_the_edges": "Against the vacuum beside each face. The film's own edges are its last filled and first empty levels, wherever in the film they lie.", "the_undoped_film's_own_edges_eV": {"r²SCAN+rVV10": {"top": {"ionisation_energy": 7.14, "electron_affinity": 2.93}, "bottom": {"ionisation_energy": 7.14, "electron_affinity": 2.93}, "gap": 4.21}, "one-shot HSE06": {"top": {"ionisation_energy": 7.88, "electron_affinity": 2.45}, "bottom": {"ionisation_energy": 7.88, "electron_affinity": 2.45}, "gap": 5.44}}, "about_the_sites": "Coordinations are Hoppe's effective ones, with their weighted bond lengths, and charges are Bader's.", "with_the_dopants": {"in the top layer": {"search": "PET-MAD relaxed 573 starts, of which 12 left the phase, and r²SCAN+rVV10 relaxed 2. Of PET-MAD's starts, 1 came from the forms that like dopants or hosts take. The others ended +0.00 eV from this one.", "r²SCAN+rVV10_change_in_the_bonds_far_from_them_A": 0.02, "that_change_in_each_layer_from_the_top_A": [0.44, 0.15, 0.04, 0.01, 0.02, 0.05], "solution_energy_eV_per_Al": {"r²SCAN+rVV10": -0.808, "r²SCAN": -0.856, "PBEsol": -0.728, "LDA": -0.692, "one-shot HSE06": -0.84, "methods_agree_on_the_sign": "yes"}, "change_from_the_undoped_film_in_the_top's_vacuum_over_the_bottom's_eV": {"r²SCAN+rVV10": 0.11, "r²SCAN": 0.11, "PBEsol": 0.1, "LDA": 0.1}, "the_film's_own_edges_eV": {"r²SCAN+rVV10": {"top": {"ionisation_energy": 7.25, "electron_affinity": 3.0}, "bottom": {"ionisation_energy": 7.14, "electron_affinity": 2.89}, "gap": 4.25}, "one-shot HSE06": {"top": {"ionisation_energy": 7.99, "electron_affinity": 2.51}, "bottom": {"ionisation_energy": 7.89, "electron_affinity": 2.4}, "gap": 5.48}}, "r²SCAN+rVV10_sites": [{"what": "Al", "depth_under_the_top_layer_A": 0.42, "coordination": 4.7, "bond_A": 1.858, "bader_charge_e": 2.5}, {"what": "F", "depth_under_the_top_layer_A": -1.29, "distances_to_those_before_A": [3.33], "as": "1 F on 2 cations at 2.30 Å, -0.77 e"}]}, "in the second layer": {"search": "PET-MAD relaxed 693 starts, of which 1 left the phase, and r²SCAN+rVV10 relaxed 3. Of PET-MAD's starts, 4 came from the forms that like dopants or hosts take. The others ended +0.03 and +0.03 eV from this one.", "r²SCAN+rVV10_change_in_the_bonds_far_from_them_A": 0.03, "that_change_in_each_layer_from_the_top_A": [0.47, 0.29, 0.12, 0.04, 0.02, 0.02], "solution_energy_eV_per_Al": {"r²SCAN+rVV10": -0.048, "r²SCAN": -0.133, "PBEsol": 0.001, "LDA": 0.102, "one-shot HSE06": -0.072, "methods_agree_on_the_sign": "no"}, "change_from_the_undoped_film_in_the_top's_vacuum_over_the_bottom's_eV": {"r²SCAN+rVV10": -0.04, "r²SCAN": -0.03, "PBEsol": -0.04, "LDA": -0.04}, "the_film's_own_edges_eV": {"r²SCAN+rVV10": {"top": {"ionisation_energy": 7.11, "electron_affinity": 2.85}, "bottom": {"ionisation_energy": 7.15, "electron_affinity": 2.89}, "gap": 4.25}, "one-shot HSE06": {"top": {"ionisation_energy": 7.85, "electron_affinity": 2.36}, "bottom": {"ionisation_energy": 7.89, "electron_affinity": 2.4}, "gap": 5.49}}, "r²SCAN+rVV10_sites": [{"what": "Al", "depth_under_the_top_layer_A": 3.07, "coordination": 4.1, "bond_A": 1.815, "bader_charge_e": 2.51}, {"what": "F", "depth_under_the_top_layer_A": 2.59, "distances_to_those_before_A": [1.83], "as": "1 F on 3 cations at 2.25 Å, -0.87 e"}]}, "in the middle": {"search": "PET-MAD relaxed 576 starts, of which 170 left the phase, and r²SCAN+rVV10 relaxed 4. Of PET-MAD's starts, 4 came from the forms that like dopants or hosts take. The others ended +0.00, +0.00 and +0.10 (out of the phase) eV from this one.", "r²SCAN+rVV10_change_in_the_bonds_far_from_them_A": 0.1, "that_change_in_each_layer_from_the_top_A": [0.23, 0.22, 0.26, 0.1, 0.03, 0.05], "solution_energy_eV_per_Al": {"r²SCAN+rVV10": 0.21, "r²SCAN": 0.14, "PBEsol": 0.234, "LDA": 0.27, "one-shot HSE06": 0.227, "methods_agree_on_the_sign": "yes"}, "change_from_the_undoped_film_in_the_top's_vacuum_over_the_bottom's_eV": {"r²SCAN+rVV10": -0.04, "r²SCAN": -0.03, "PBEsol": -0.04, "LDA": -0.04}, "the_film's_own_edges_eV": {"r²SCAN+rVV10": {"top": {"ionisation_energy": 7.11, "electron_affinity": 2.87}, "bottom": {"ionisation_energy": 7.14, "electron_affinity": 2.91}, "gap": 4.23}, "one-shot HSE06": {"top": {"ionisation_energy": 7.85, "electron_affinity": 2.38}, "bottom": {"ionisation_energy": 7.88, "electron_affinity": 2.41}, "gap": 5.47}}, "r²SCAN+rVV10_sites": [{"what": "Al", "depth_under_the_top_layer_A": 5.93, "coordination": 4.5, "bond_A": 1.85, "bader_charge_e": 2.51}, {"what": "F", "depth_under_the_top_layer_A": 5.25, "distances_to_those_before_A": [1.89], "as": "1 F on 3 cations at 2.33 Å, -0.88 e"}]}}, "r²SCAN+rVV10_structure_with_the_dopants_in_the_top_layer": {"cell_A": [[7.189, 0.0, 0.0], [3.595, 6.325, 0.0], [0.0, 0.0, 30.8]], "fractional_positions": {"F": "0.0194 0.3799 0.7722", "O": "0.6572 0.3254 0.7692; 0.1204 0.7578 0.7527; 0.5938 0.7828 0.7464; 0.7451 0.9893 0.7141; 0.2279 0.0401 0.7130; 0.3381 0.3599 0.7107; 0.7946 0.4179 0.7029; 0.4142 0.6367 0.6698; 0.9562 0.6338 0.6696; 0.9573 0.0672 0.6578; 0.4725 0.0514 0.6558; 0.1030 0.2942 0.6204; 0.5991 0.2932 0.6195; 0.6489 0.7170 0.6103; 0.1373 0.7222 0.6098; 0.2755 0.9518 0.5726; 0.7737 0.9531 0.5707; 0.8085 0.3802 0.5616; 0.3057 0.3857 0.5608; 0.4438 0.6133 0.5235; 0.9413 0.6134 0.5234; 0.4760 0.0445 0.5138; 0.9812 0.0429 0.5136; 0.1138 0.2740 0.4754; 0.6123 0.2738 0.4753; 0.6459 0.7066 0.4659; 0.1472 0.7045 0.4659; 0.7821 0.9350 0.4276; 0.2818 0.9344 0.4275; 0.8150 0.3695 0.4179; 0.3155 0.3695 0.4176; 0.9521 0.5956 0.3792; 0.4529 0.5957 0.3791; 0.4826 0.0331 0.3706; 0.9822 0.0341 0.3703; 0.6186 0.2595 0.3305; 0.1191 0.2593 0.3305; 0.1513 0.6995 0.3223; 0.6514 0.6994 0.3222; 0.7910 0.9220 0.2849; 0.2905 0.9220 0.2849; 0.8189 0.3588 0.2768; 0.3185 0.3593 0.2767; 0.4576 0.5843 0.2345; 0.9574 0.5843 0.2344; 0.4886 0.0315 0.2279; 0.9886 0.0314 0.2278", "Zr": "0.4583 0.5792 0.7369; 0.9208 0.6402 0.7344; 0.9245 0.1246 0.7331; 0.2883 0.4244 0.6432; 0.2720 0.9290 0.6400; 0.7858 0.4231 0.6370; 0.7900 0.9225 0.6368; 0.1274 0.2466 0.5428; 0.1261 0.7463 0.5427; 0.6249 0.7488 0.5426; 0.6209 0.2511 0.5423; 0.9638 0.5704 0.4469; 0.4641 0.5709 0.4466; 0.9632 0.0727 0.4466; 0.4624 0.0733 0.4462; 0.8019 0.8949 0.3517; 0.3015 0.8952 0.3516; 0.7981 0.4010 0.3499; 0.2978 0.4012 0.3498; 0.6363 0.2187 0.2583; 0.1363 0.2188 0.2583; 0.6335 0.7340 0.2545; 0.1333 0.7342 0.2545", "Al": "0.4618 0.0648 0.7168"}}, "run_times": ["a crystal's r²SCAN+rVV10 relaxation in VASP, with steps from PET-MAD, 2 runs (12 atoms): 274 to 305 s each on 16 vCPUs (AMD EPYC).", "a search of the faces with the learned potential PET-MAD, 2 runs (72 atoms): 197 to 273 s each on 16 vCPUs (Intel Xeon).", "a film's r²SCAN+rVV10 relaxation in VASP, with steps from PET-MAD, 13 runs (72 atoms): 655 to 3,155 s each on 16 vCPUs (AMD EPYC, Intel Xeon).", "a search of the dopants' sites with the learned potential PET-MAD, 12 runs (72 atoms): 244 to 1,260 s each on 32 vCPUs (AMD EPYC, Intel Xeon).", "a search of the dopants' sites with the learned potential PET-MAD, 3 runs (72 atoms): 58 to 260 s each on 8 vCPUs (AMD EPYC).", "a film's single points in VASP, in r²SCAN+rVV10, r²SCAN, PBEsol and the LDA, with Bader's charges by critic2, 4 runs (72 atoms): 1,451 to 2,144 s each on 16 vCPUs (AMD EPYC, Intel Xeon).", "a film's one-shot HSE06 single point in VASP, after one in r²SCAN+rVV10, 4 runs (72 atoms): 1,175 to 1,638 s each on 32 vCPUs (AMD EPYC).", "a crystal's single points in VASP, in r²SCAN+rVV10, r²SCAN, PBEsol and the LDA, with Bader's charges by critic2, 2 runs (10 to 12 atoms): 263 to 283 s each on 8 vCPUs (AMD EPYC).", "a crystal's one-shot HSE06 single point in VASP, after one in r²SCAN+rVV10, 3 runs (10 to 12 atoms): 153 to 312 s each on 8 vCPUs (AMD EPYC).", "a crystal's r²SCAN+rVV10 relaxation in VASP, with steps from PET-MAD (10 atoms): 385 s on 8 vCPUs (AMD EPYC).", "a crystal's single points in VASP, in r²SCAN+rVV10, r²SCAN, PBEsol and the LDA, with Bader's charges by critic2 (12 atoms): 179 s on 16 vCPUs (AMD EPYC).", "a molecule's r²SCAN+rVV10 relaxation in VASP, and its single points in the other functionals, 2 runs (2 to 3 atoms): 457 to 496 s each on 16 vCPUs (AMD EPYC)."]}